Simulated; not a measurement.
{"formula": "La4Te3S4", "space_group": "C2/m", "property": "refractive index and optical absorption", "method": {"name": "r²SCAN+rVV10 by independent particles, moved to HSE06's gap, without excitons, local fields, phonons or spin–orbit coupling", "program": "dft", "known_error": "In our tests on 54 crystals with direct gaps over 1.2 eV, it missed the refractive index measured below the gap by 3% on average, while Abbe numbers were about a quarter too high, and absorption near the edge was often only half the measured."}, "notes": ["The onsets share the error of HSE06's gap. In our tests on 150 semiconductors to which it gave 1 to 4 eV, HSE06 missed the measured gap by 0.3 eV on average, and was up to about 1 eV too narrow in ionic ones.", "Coordinates of k are in the reciprocal axes of the conventional cell.", "The remaining notes are on the crystal's structure and ground state.", "The gap in r²SCAN+rVV10 is typically 20 to 30% too narrow, by our tests."], "caution": "Some of these results are doubtful; see the notes after them.", "values": {"refractive_index_at_long_wavelengths": 2.61, "electronic_permittivity": 6.84, "refractive_index_at_589_nm": 2.95, "refractive_index_at_589_nm_by_polarisation": {"along b": 2.68, "at 50° from c": 2.77, "at 40° from a": 3.35}, "birefringence_at_long_wavelengths": 0.316, "birefringence_at_589_nm": 0.661, "abbe_number": null, "onset_of_direct_absorption_at_1_per_μm_eV": 2.48, "onset_above_band_gap_eV": 0.06, "onset_of_direct_absorption_at_10_per_μm_eV": 2.54, "direct_absorption_at_589_nm_per_μm": 0, "efficiency_of_an_ideal_solar_cell_0.5_μm_thick_by_direct_absorption_percent": 12.5}, "structure": {"cell": {"a": 7.026, "b": 14.578, "c": 7.009, "beta": 100.59}, "sites": [["La", "8j", 0.2425, 0.3416, 0.7464], ["Te", "2a", 0, 0, 0], ["Te", "4i", 0.3696, 0, 0.6298], ["S", "4g", 0, 0.2759, 0], ["S", "4h", 0, 0.2184, 0.5]], "relaxed_in": "r²SCAN+rVV10", "starting_structure": "a guess, made by putting other elements into another crystal's structure, and relaxing or resizing it with learned potentials"}, "ground_state": {"method": "r²SCAN+rVV10", "program": "dft", "energy_above_hull_meV_per_atom": 28, "magnetic_order": "none"}, "notes_on_the_results": {"notes": ["Every transition is moved up by 0.43 eV, which makes the least direct gap 2.48 eV, as in HSE06. The band gap in HSE06 is 2.43 eV, and without phonons nothing is absorbed between the two.", "The transition across r²SCAN+rVV10's least direct gap, at the zone-boundary point k = (0, 0, 0.5), is allowed: its Kane energy 2|p|²/m is 1.97 eV, as a mean over polarisations.", "Some polarisation reaches 1 per μm at 2.48 eV, and at 2.87 eV all of them do, a spread of 0.39 eV. The first polarisation lies at 37° from c and the last at 50° from c, 87° apart.", "Up to 9 eV, the mean ε₂, smoothed, has peaks of 4.4 at 2.7 eV, 9.4 at 4.8 eV and 7.1 at 7.1 eV.", "The mean index rises by 0.7348 from 656 to 486 nm, for an Abbe number of 2.7, which doesn't count, since the crystal absorbs at or near those wavelengths.", "Sunlight (AM1.5G) offers 7.1 mA/cm² above the band gap of 2.43 eV, of which a film 500 nm thick on a mirror, with no reflection at its front, absorbs 6.4 by direct transitions. With only the radiative loss of a perfect absorber with that gap, a film's efficiency would be 12.5%.", "Local fields, which are strong in a molecule or a molecular ion, would lower the index most along its bonds, and can halve the birefringence. If p, d or f levels of Te form a band edge, spin–orbit coupling mixes them, which can shrink the spread between polarisations. r²SCAN+rVV10 misplaces the f levels of La, so the transitions from or to them are unreliable.", "Spin–orbit coupling, which is left out, narrows the least direct gap by 0.08 eV, and may move the onsets by as much."]}, "run_times": {"this_property": ["HSE06 single point with band energies (11 atoms, 32 k-points, bands at 4 k-points): 32 s on 16 vCPUs (AMD EPYC).", "r²SCAN+rVV10 single point with independent-particle optics, 2 runs (11 atoms, 48 k-points): 29 s (1 k-point for the optics, 70 empty bands) and 14 min (110 empty bands) on 4 vCPUs (AMD EPYC).", "Together these used 68 vCPU-minutes."]}}